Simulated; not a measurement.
{"formula": "AcAg2Ge2", "space_group": "I4/mmm", "property": "plasma frequency and Fermi velocity", "method": {"name": "r²SCAN", "program": "The DFT code and BoltzTraP2 26.3.1", "known_error": "In our tests on 28 metals, its plasma frequencies missed the measured ones by 13% in the median and were mostly too high, most of all in the magnets Fe and FeSn, at 1.7 and 2.6 times the measured."}, "notes": ["BoltzTraP2 interpolated the bands from 180 irreducible k-points. The sums over the Fermi surface are at 300 K, without spin–orbit coupling. The plasma frequency is Drude's, unscreened. All electrons are taken to have one mean free path λ, which isn't calculated. Correlations that make electrons heavier are left out."], "structure": {"cell": {"a": 4.485, "c": 10.954}, "sites": [["Ac", "2a", 0, 0, 0], ["Ag", "4d", 0, 0.5, 0.25], ["Ge", "4e", 0, 0, 0.3856]], "relaxed_in": "r²SCAN", "starting_structure": "a calculated one from the Open Quantum Materials Database"}, "values": {"plasma_frequency_eV": 4.41, "rms_fermi_velocity_1e5_m_per_s": 8.01, "resistivity_times_mean_free_path_1e-16_ohm_m2": 21.0, "lowest_plasma_frequency_eV": 4.31, "highest_plasma_frequency_eV": 4.46, "resistivity_times_mean_free_path_along_best_axis_1e-16_ohm_m2": 19.4, "resistivity_times_mean_free_path_along_worst_axis_1e-16_ohm_m2": 21.9}, "ground_state": {"method": "r²SCAN", "program": "dft", "energy_above_hull_meV_per_atom": 0, "magnetic_order": "none"}, "notes_on_the_results": {"notes": ["The plasma frequency is 4.46 eV in the ab plane and 4.31 along c, with a root mean square of 4.41. On their own k-mesh, these sums have 0.26 states per eV and atom at the Fermi level.", "The resistivity times λ is 21.9 × 10⁻¹⁶ Ω m² in the ab plane and 19.4 along c, with a harmonic mean of 21.0."]}, "run_times": {"this_property": ["r²SCAN single point with band energies, 3 runs (5 atoms, 400 k-points): from 13 s (bands at 89 k-points) to 25 s (bands at 320 k-points) on 4 vCPUs (AMD EPYC), summing to 55 s.", "BoltzTraP2, band interpolation and Boltzmann transport, 2 runs (5 atoms, 3 bands): 6 s (89 irreducible k-points) and 6 s (180 irreducible k-points) on 4 vCPUs (AMD EPYC).", "Together these used 4.5 vCPU-minutes."]}}